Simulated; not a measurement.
{"formula": "Y5Al3", "space_group": "I4/mcm", "property": "Bader charges", "method": {"name": "r²SCAN, with Bader's analysis of the density", "program": "our DFT code", "known_error": "In our tests on over 100 crystals, our DFT code's and VASP's mean charges of an element differed by 0.01 e in the median, and by about 0.3 e at most, in perchlorates, where our DFT code's match a calculation with all the electrons."}, "notes": ["Sites are numbered by element in the order of the structure's list, and are given only where an element's atoms differ by 0.05 e or more.", "A Bader charge is not an oxidation state: in a salt it's usually smaller, and in an alloy it also counts how the atoms share the space.", "Our own script averages the atoms' charges, and gives any maximum of the density on a bond between two like atoms of a non-metal or metalloid to those atoms.", "Electrons between the atoms, as in an electride, count as an atom's unless the density has a maximum there."], "caution": "The crystal's structure or ground state is in some doubt; see the notes after the results.", "structure": {"cell": {"a": 7.841, "c": 14.184}, "sites": [["Y", "4c", 0, 0, 0], ["Y", "16l", 0.1692, 0.6692, 0.1475], ["Al", "4a", 0, 0, 0.25], ["Al", "8h", 0.3795, 0.8795, 0]], "relaxed_in": "r²SCAN", "starting_structure": "a calculated one from the Alexandria database"}, "values": {"mean_charges_e": {"Y": 1.32, "Al": -2.19}, "charges_of_unlike_sites_e": {"Y1": 1.41, "Y2": 1.3, "Al1": -2.57, "Al2": -2.0}, "mean_basin_volumes_Å3": {"Y": 20.6, "Al": 38.1}, "electrons_outside_the_atoms_per_formula_unit": 0.03}, "ground_state": {"method": "r²SCAN", "program": "our DFT code", "energy_above_hull_meV_per_atom": 7, "magnetic_order": "ferromagnetic", "kind_of_order_is_decided_in_this_method": false}, "notes_on_the_results": {"notes": ["The density has maxima away from the nuclei, whose 0.03 electrons per formula unit belong to no atom.", "The remaining notes are on the crystal's structure and ground state.", "Learned potentials relaxed some other structures of this formula and put them higher, and DFT didn't calculate them, so one may still be lower.", "The magnetic order is undecided, since a rougher run with opposed spins, which are slight within the atomic spheres, ended near or below parallel spins and wasn't followed up. DFT often gives a metal weak moments that the real one lacks, so this one's may not be real."]}, "run_times": {"this_property": ["Our DFT code, r²SCAN single point with Bader charges, 2 runs (16 atoms, 200 k-points, spin-polarised): 41 to 50 s each on 16 vCPUs (AMD EPYC)."]}}